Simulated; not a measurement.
{"formula": "Y2TaPt3Si4", "space_group": "P-4m2", "property": "optical response and colour of a metal", "method": {"name": "r²SCAN", "program": "dft", "known_error": "In our tests on 21 metals, its reflectance near 633 nm missed the measured one by 4 percentage points in the median, but by 19 to 28 in copper, TiN and AuAl₂, and in an earlier test by 38 in VN."}, "notes": ["The spectrum is that of independent particles, without local fields or spin–orbit coupling. The free electrons' damping isn't calculated, but taken as 0.1 eV. The transitions between bands are smeared by 0.1 eV, and their lifetimes, which would smooth peaks and dips, are left out.", "A reflectance is a flat surface's at normal incidence, and the colour is that of its mirror reflection in daylight. They and ε are means over polarisations. The film is free-standing and has that mean ε, and the sunlight is AM1.5G. The sphere is far smaller than the wavelength, and a value for a range is a mean over photon energy.", "The lowest plasmon is taken as the first energy at which ε₁ rises through zero with an ε₂ under 2, or under 5 if that zero is sharp. The strongest peak of energy loss can lie far higher. Over 8 eV ε₁ often grazes zero, so the plasmon can be many eV wide, and another zero could have counted. Its energy hasn't been tested against measurement."], "values": {"unscreened_plasma_energy_of_free_electrons_eV": 3.22, "least_unscreened_plasma_energy_over_polarisations_eV": 1.53, "polarisation_of_plasmon_and_onset": "across c", "lowest_plasmon_eV": 18.1, "interband_onset_eV": null, "reflectance_percent": {"450 nm": 47, "550 nm": 50, "633 nm": 54, "650 nm": 54}, "permittivity_at_633_nm": {"ε1": 0.62, "ε2": 22}, "interband_ε2": {"0.5 eV": 23, "0.75 eV": 28, "1 eV": 33, "1.25 eV": 27, "1.5 eV": 26, "2 eV": 21, "3 eV": 12, "5 eV": 9.6}, "colour_CIELAB": {"L*": 76, "a*": 2, "b*": 4, "C*": 5}, "sunlight_absorbed_by_an_opaque_piece_percent": 47, "daylight_through_a_10_nm_film_percent": 26, "width_of_hyperbolic_range_eV": 0.08, "absorption_of_a_small_sphere_in_water_um2_per_um3": {"400 to 700 nm": 16, "700 to 1350 nm": 4.9}, "mean_interband_ε2_from_800_to_2500_nm": 28}, "structure": {"cell": {"a": 4.141, "c": 10.293}, "sites": [["Y", "2g", 0, 0.5, 0.2611], ["Ta", "1a", 0, 0, 0], ["Pt", "1b", 0.5, 0.5, 0], ["Pt", "2g", 0, 0.5, 0.6205], ["Si", "1c", 0.5, 0.5, 0.5], ["Si", "1d", 0, 0, 0.5], ["Si", "2g", 0, 0.5, 0.8539]], "relaxed_in": "r²SCAN", "starting_structure": "a calculated one from the Alexandria database"}, "ground_state": {"method": "r²SCAN", "program": "dft", "energy_above_hull_meV_per_atom": 73, "magnetic_order": "none"}, "notes_on_the_results": {"notes": ["The free electrons' plasma energy is 3.22 eV (3.8 across c and 1.5 along c). The plasmon is given for light polarised across c, where the crystal conducts best. That polarisation's ε₁ first rises through zero at 0.69 eV, but with an ε₂ of 35 that is too damped to count as a plasmon. The lowest zero that is sharp, or has little loss, is the plasmon at 18.10 eV.", "Up to 8 eV, the mean ε₂ of the transitions between bands has local peaks of 33 at 1.0 eV and 10 at 4.7 eV. For light polarised across c, the ε₂ of the transitions between bands is already over 1 at 0.3 eV, the lowest energy that is looked at, so no onset is given. A clear window, in which it stays under 1 just above the plasmon, is looked for only where the plasmon lies under 5 eV.", "At 633 nm, by axis, ε is 2.8 + 18i across c and −3.8 + 29i along c. Depending on the polarisation, it reflects 49% across c and 62% along c, a contrast of 13 points.", "The absorption of a small sphere of it in water has no strong, clear peak between 0.5 and 5 eV, but rises to 46 μm² per μm³ by 5 eV. The sphere's plasmon needs ε₁ near −3.5 and a small ε₂.", "From 0.3 eV, the lowest energy that is looked at, to 0.38 eV the crystal is hyperbolic: ε₁ is negative for one polarisation and positive for another, and in both larger in size than ε₂. The loss matters least at 0.32 eV, where ε is −83 + 60i across c and 22 + 16i along c. Its upper end is set by the negative ε₁, and just beyond it ε is −45 + 46i across c."]}, "run_times": {"this_property": ["r²SCAN single point with independent-particle optics (10 atoms, 384 k-points, 192-point k-mesh for the optics, 138 bands, k·p interpolation between the k-points): 76 s on 4 vCPUs (AMD EPYC)."]}}